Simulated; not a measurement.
{"formula": "FeCr2S4", "space_group": "Fd-3m", "property": "the elastic constants, and the bulk, shear and Young's moduli, in HSE06", "method": {"name": "small strains in HSE06, starting from the crystal as relaxed in HSE06", "program": "dft", "run_in": "HSE06", "as_run": ["The DFT code strained the relaxed crystal in HSE06. Its stresses aren't corrected for its coarse k-mesh, since we make no such correction for a magnetic insulator."], "in_general": "The crystal is relaxed in HSE06, with D3 dispersion if its ground state is in HSE06+D3 or has layers, chains or molecules, and strained slightly along each independent direction, in its magnetic order. Each cell's atoms are relaxed on a coarse k-mesh, and r²SCAN's change of stress on a fine one corrects for that, except in magnetic, correlated or nearly gapless insulators. The moduli are Hill's means at 0 K. The DFT code relaxes the crystal and each strained cell's atoms, and gives the stresses. Our own scripts combine them and fit the constants."}, "notes": ["The DFT code strained the relaxed crystal in HSE06. Its stresses aren't corrected for its coarse k-mesh, since we make no such correction for a magnetic insulator."], "structure": {"origin_choice": 2, "cell": {"a": 10.043}, "sites": [["Fe", "8a", 0.125, 0.125, 0.125], ["Cr", "16d", 0.5, 0.5, 0.5], ["S", "32e", 0.2607, 0.2607, 0.2607]], "relaxed_in": "HSE06", "starting_structure": "a measured one from the Crystallography Open Database"}, "values": {"bulk_modulus_in_HSE06_in_GPa": 91, "shear_modulus_in_HSE06_in_GPa": 40, "Young's_modulus_in_HSE06_in_GPa": 105}, "notes_on_the_results": {"notes": ["Elastic constants in GPa (atoms relaxed under strains of about 1%, averaged over magnetic domains): C₁₁ = 131, C₁₂ = 71.0, C₄₄ = 49.2.", "A polycrystal, by Hill's mean: bulk modulus 90.9 GPa, shear modulus 40.3 GPa, Young's modulus 105 GPa, Poisson's ratio 0.31."]}, "run_times": {"this_calculation": ["HSE06 relaxation in a fixed cell for the elastic constants, 5 runs (14 atoms, 3×3×3 k-mesh, spin-polarised): from 1.7 min (1 step) to 24 min (6 steps) on 16 vCPUs (AMD EPYC), summing to 53 min."]}}